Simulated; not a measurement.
{"formula": "LaNiCu2", "space_group": "R3m", "property": "electric field gradients and quadrupole couplings", "method": {"name": "r²SCAN", "program": "our DFT code", "known_error": "In our tests on 74 crystals, 83 quadrupole couplings of various elements lay typically 10% from the measured ones, and within 25% four times in five, though small ones can be far off."}, "notes": ["The gradients are for atoms at rest. Vzz is the tensor's principal value of largest size. A coupling is the size of eQVzz/h, for the isotope's tabulated quadrupole moment Q (Stone, IAEA, INDC(NDS)-0833, 2021). A site's number counts its element's sites in the structure's order.", "The gradient at Ni is less sure than the known error says. In our repeats of gradients over 0.3 × 10²¹ V/m² that passed our other checks, our DFT code's and VASP's sizes differed by over a quarter at 17 of 48 sites of Ni and 12 of 44 of Ir, against 4% of all others."], "caution": "Some of these results are doubtful; see the notes after them.", "values": {"sites": {"La": {"Vzz_1e21_V_per_m2": -9.7, "asymmetry": 0.0, "isotope": "139La", "quadrupole_coupling_size_MHz": 48.3, "highest_NQR_line_MHz": 10.4}, "Ni": {"Vzz_1e21_V_per_m2": 5.04, "asymmetry": 0.0, "isotope": "61Ni", "quadrupole_coupling_size_MHz": 19.7, "highest_NQR_line_MHz": 9.87}, "Cu1": {"Vzz_1e21_V_per_m2": 5.76, "asymmetry": 0.0, "Vzz_axis": "along c", "isotope": "63Cu", "quadrupole_coupling_size_MHz": 30.7, "highest_NQR_line_MHz": 15.3}, "Cu2": {"Vzz_1e21_V_per_m2": 7.24, "asymmetry": 0.0, "Vzz_axis": "along c", "isotope": "63Cu", "quadrupole_coupling_size_MHz": 38.5, "highest_NQR_line_MHz": 19.3}}}, "structure": {"cell": {"a": 4.15, "c": 14.43}, "sites": [["La", "3a", 0, 0, 0], ["Ni", "3a", 0, 0, 0.1973], ["Cu", "3a", 0, 0, 0.5062], ["Cu", "3a", 0, 0, 0.8034]], "relaxed_in": "r²SCAN", "starting_structure": "a calculated one from the Alexandria database"}, "ground_state": {"method": "r²SCAN", "program": "our DFT code", "energy_above_hull_meV_per_atom": 25, "magnetic_order": "none"}, "notes_on_the_results": {"notes": ["By Löwdin's projections, Cu1's d orbitals hold 9.74 electrons, and dxy + dx²−y² − (dxz + dyz)/2 − dz² is −0.03, with z along the axis of Vzz; Cu2's d orbitals hold 9.72 electrons, and dxy + dx²−y² − (dxz + dyz)/2 − dz² is −0.01, with z along the axis of Vzz. These counts move charge from anions to cations, so they compare only between sites with like neighbours, and to about 0.03 electron. A positive imbalance makes Vzz more positive, but uneven p orbitals, which aren't counted, often outweigh it.", "At La and Ni, a coarser mesh of k-points may change the gradient by up to a quarter, or by 0.04 × 10²¹ V/m² where it is small."]}, "run_times": {"this_property": ["Our DFT code, r²SCAN single point with electric field gradients (4 atoms, 15,680 k-points): 44 s on 16 vCPUs (AMD EPYC).", "Our DFT code, r²SCAN single point with electric field gradients (4 atoms, 5,600 k-points): 61 s on 4 vCPUs (AMD EPYC).", "Our DFT code, r²SCAN single point (4 atoms, 3,584 k-points): 53 s on 4 vCPUs (AMD EPYC).", "Together these used 19 vCPU-minutes."]}}